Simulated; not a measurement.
{"formula": "SbCl4F", "space_group": "I-4", "property": "Bader charges", "method": {"name": "r²SCAN+rVV10, with Bader's analysis of the density", "program": "our DFT code", "known_error": "In our tests on over 100 crystals, our DFT code's and VASP's mean charges of an element differed by 0.01 e in the median, and by about 0.3 e at most, in perchlorates, where our DFT code's match a calculation with all the electrons."}, "notes": ["A Bader charge is not an oxidation state: in a salt it's usually smaller, and in an alloy it also counts how the atoms share the space.", "Our own script averages the atoms' charges, and gives any maximum of the density on a bond between two like atoms of a non-metal or metalloid to those atoms.", "The values leave out spin–orbit coupling."], "caution": "The crystal's structure or ground state is in some doubt; see the notes after the results.", "values": {"mean_charges_e": {"Sb": 2.59, "Cl": -0.46, "F": -0.76}, "mean_basin_volumes_Å3": {"Sb": 11.5, "Cl": 31.9, "F": 13.4}}, "structure": {"cell": {"a": 12.776, "c": 7.778}, "sites": [["Sb", "8g", 0.0485, 0.2245, 0.0314], ["Cl", "8g", 0.0419, 0.1696, 0.3155], ["Cl", "8g", 0.0373, 0.2303, 0.7349], ["Cl", "8g", 0.0581, 0.6313, 0.0713], ["Cl", "8g", 0.2002, 0.7122, 0.4529], ["F", "8g", 0.0798, 0.8775, 0.01]], "relaxed_in": "r²SCAN+rVV10", "starting_structure": "a calculated one from the Materials Project"}, "ground_state": {"method": "r²SCAN+rVV10", "program": "our DFT code", "energy_above_hull_meV_per_atom": 0, "magnetic_order": "none"}, "notes_on_the_results": {"notes": ["The basins leave out 4% of the cell, where the density is under 0.001 electrons per bohr³.", "The remaining notes are on the crystal's structure and ground state.", "In our tests on crystals of molecules, so narrow a gap in r²SCAN+rVV10 was typically 25 to 40% narrower than HSE06's, which may itself be too narrow."]}, "run_times": {"this_property": ["Our DFT code, r²SCAN+rVV10 single point with Bader charges (24 atoms, 81 k-points): 34 s on 16 vCPUs (AMD EPYC)."]}}